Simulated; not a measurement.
{"formula": "Sr3PdAg2", "space_group": "Pnma", "property": "Bader charges", "method": {"name": "r²SCAN, with Bader's analysis of the density", "program": "our DFT code", "known_error": "In our tests on over 100 crystals, our DFT code's and VASP's mean charges of an element differed by 0.01 e in the median, and by about 0.3 e at most, in perchlorates, where our DFT code's match a calculation with all the electrons."}, "notes": ["Sites are numbered by element in the order of the structure's list, and are given only where an element's atoms differ by 0.05 e or more.", "A Bader charge is not an oxidation state: in a salt it's usually smaller, and in an alloy it also counts how the atoms share the space.", "Our own script averages the atoms' charges, and gives any maximum of the density on a bond between two like atoms of a non-metal or metalloid to those atoms.", "Electrons between the atoms, as in an electride, count as an atom's unless the density has a maximum there."], "structure": {"cell": {"a": 12.888, "b": 4.544, "c": 12.69}, "sites": [["Sr", "4c", 0.051, 0.25, 0.1296], ["Sr", "4c", 0.2257, 0.25, 0.8016], ["Sr", "4c", 0.3852, 0.25, 0.0542], ["Pd", "4c", 0.1237, 0.25, 0.3748], ["Ag", "4c", 0.303, 0.25, 0.4975], ["Ag", "4c", 0.485, 0.25, 0.8113]], "relaxed_in": "r²SCAN", "starting_structure": "a calculated one from the Alexandria database"}, "values": {"mean_charges_e": {"Sr": 1.28, "Pd": -1.27, "Ag": -1.29}, "charges_of_unlike_sites_e": {"Ag1": -1.48, "Ag2": -1.1}, "mean_basin_volumes_Å3": {"Sr": 23.4, "Pd": 31.7, "Ag": 41.9}}, "ground_state": {"method": "r²SCAN", "program": "our DFT code", "energy_above_hull_meV_per_atom": 20, "magnetic_order": "none"}, "run_times": {"this_property": ["Our DFT code, r²SCAN single point with Bader charges (24 atoms, 126 k-points): 23 s on 16 vCPUs (AMD EPYC)."]}}